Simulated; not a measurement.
{"formula": "Ce3Au2Sb3", "space_group": "P6_3/mmc", "property": "electric field gradients and quadrupole couplings", "method": {"name": "r²SCAN+rVV10", "program": "dft", "known_error": "These runs use the DFT code's usual PAW data, as the ground state did."}, "notes": ["The gradients are for atoms at rest. Vzz is the tensor's principal value of largest size. A coupling is the size of eQVzz/h, for the isotope's tabulated quadrupole moment Q (Stone, IAEA, INDC(NDS)-0833, 2021). A site's number counts its element's sites in the structure's order.", "Spin–orbit coupling is left out, which can move the gradients at and beside Ce, Au and Sb. In our tests it moved some heavy elements' by next to nothing, and Bi's in Bi₂Se₃ by over half.", "The gradients are those of the magnetic state, whose order, uneven filling of the orbitals or slight distortion can give a site a gradient or an asymmetry that the structure's symmetry forbids. Where it makes a site's atoms differ, the largest is given. An NQR line leaves out the hyperfine field of that order, which would split it.", "The remaining notes are on the crystal's structure and ground state.", "r²SCAN leaves the 4f electron of trivalent Ce at the Fermi level, which can make an insulator a metal. A partly filled 4f shell has several states in r²SCAN, and a calculation can end in one that is up to 0.1 eV per atom above the lowest.", "r²SCAN+rVV10 can give a metal moments that are too large, or that the real one lacks, and can choose the wrong order."], "caution": "Some of these results are doubtful; see the notes after them.", "values": {"sites": {"Ce1": {"Vzz_1e21_V_per_m2": null}, "Ce2": {"Vzz_1e21_V_per_m2": null}, "Au": {"Vzz_1e21_V_per_m2": -6.73, "asymmetry": 0.01, "Vzz_axis": "along c (towards a neighbouring Au)", "isotope": "197Au", "quadrupole_coupling_size_MHz": 89.0, "highest_NQR_line_MHz": 44.5}, "Sb1": {"Vzz_1e21_V_per_m2": -0.83, "asymmetry": 0.08, "isotope": "121Sb", "quadrupole_coupling_size_MHz": 10.9, "highest_NQR_line_MHz": 3.26}, "Sb2": {"Vzz_1e21_V_per_m2": -11.8, "asymmetry": 0.0, "isotope": "121Sb", "quadrupole_coupling_size_MHz": 155, "highest_NQR_line_MHz": 46.5}}}, "structure": {"cell": {"a": 4.618, "c": 24.166}, "sites": [["Ce", "2c", "1/3", "2/3", 0.25], ["Ce", "4f", "1/3", "2/3", 0.0759], ["Au", "4e", 0, 0, 0.1884], ["Sb", "2a", 0, 0, 0], ["Sb", "4f", "1/3", "2/3", 0.6535]], "relaxed_in": "r²SCAN+rVV10", "starting_structure": "a calculated one from the Materials Project"}, "ground_state": {"method": "r²SCAN+rVV10", "program": "dft", "energy_above_hull_meV_per_atom": null, "magnetic_order": "antiferromagnetic", "kind_of_order_is_decided_in_this_method": false}, "notes_on_the_results": {"notes": ["In 10²¹ V/m², Vzz comes out as −9.62 (asymmetry 0.14) at Ce1 and −0.41 (asymmetry 0.12) at Ce2. That isn't given as a value, since the f shell may be partly filled, and this calculation can't be relied on for which of its orbitals are filled.", "Among the atoms of Au, Vzz lies along 2 different directions.", "By Löwdin's projections in the DFT code, Au's d orbitals hold 9.60 electrons, and dxy + dx²−y² − (dxz + dyz)/2 − dz² is −0.06, with z along the axis of Vzz. These counts move charge from anions to cations, so they compare only between sites with like neighbours, and to about 0.03 electron. A positive imbalance makes Vzz more positive, but uneven p orbitals, which aren't counted, often outweigh it.", "The gradient at Au is less sure than the known error says. Those of linear gold(I) were 11 to 38% too small, and those of square-planar gold(III) up to 1.9 mm/s off, most of all where the measured one is near zero.", "At Sb1 and Sb2, a coarser mesh of k-points may change the gradient by up to a quarter, or by 0.04 × 10²¹ V/m² where it is small.", "The remaining notes are on the crystal's structure and ground state.", "The magnetic order is undecided, since the lowest states are too close to rank with confidence.", "The ground state leaves out spin–orbit coupling, which would change its few states at the Fermi level.", "A further run with spin–orbit coupling ended with markedly other moments than the ground state's, which may or may not be the coupling's doing.", "We don't give the energy above the hull, which is in doubt."]}, "run_times": {"this_property": ["r²SCAN+rVV10 single point with electric field gradients (32 atoms, 140 k-points, spin-polarised): 3.0 min on 16 vCPUs (Intel Xeon).", "r²SCAN+rVV10 single point with electric field gradients on a coarser k-mesh as a check (32 atoms, 56 k-points, spin-polarised): 2.0 min on 16 vCPUs (Intel Xeon).", "r²SCAN+rVV10 single point (32 atoms, 120 k-points, spin-polarised): 11 min on 16 vCPUs (AMD EPYC).", "Together these used 4.4 vCPU-hours."]}}